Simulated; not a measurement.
{"material": "amorphous Si₇₉B₂₁ oxynitride with 20% N", "nominal_atomic_percent": {"B": 7.71, "N": 12.65, "O": 50.62, "Si": 29.02}, "how_its_cells_were_made": "The learned potential PET-MAD-S 1.6 cooled 6 melts of about 98 atoms (starting temperature 4100 to 4500 K) at 110 to 120 K/ps, with its pressure corrected to DFT's, to 45% of their starting temperature, and then to 300 K in a few ps. VASP, in r²SCAN+rVV10 without spin, then relaxed each glass's atoms and volume at 0 K. Springs kept the hot anions from pairing. So fast a quench leaves more disorder than a real glass has, and the composition may really crystallise or unmix.", "cell": "Number 1 of 6. One cell's values scatter about the glass's.", "atoms_in_the_cell": {"B": 8, "N": 12, "O": 50, "Si": 28}, "structure": {"method": "A learned potential's quench, last relaxed in r²SCAN+rVV10 by our DFT code.", "cubic_cell_side_angstrom": 11.098, "positions_angstrom": {"B": [[2.48, 9.27, 6.76], [9.98, 10.76, 2.36], [4.15, 9.85, 6.18], [9.47, 5.15, 6.39], [0.84, 9.53, 2.27], [2.54, 6.19, 9.63], [2.17, 4.04, 6.47], [8.75, 5.02, 8.11]], "N": [[10.16, 5.03, 7.67], [8.14, 5.56, 6.9], [1.05, 6.04, 9.58], [8.18, 4.4, 9.22], [5.75, 5.06, 2.64], [5.6, 4.63, 10.94], [9.4, 3.27, 2.72], [10.67, 2.42, 0.81], [4.05, 9.55, 2.01], [9.55, 1.91, 5.06], [3.8, 8.64, 6.92], [0.0, 10.85, 5.72]], "O": [[4.28, 1.41, 4.62], [3.43, 0.17, 11.07], [10.61, 6.77, 3.01], [4.5, 3.72, 8.69], [1.22, 1.21, 10.17], [5.28, 1.78, 7.05], [9.98, 7.19, 10.63], [7.58, 5.88, 0.38], [2.16, 6.11, 3.32], [2.86, 10.33, 5.91], [8.78, 8.44, 4.08], [3.15, 5.29, 10.47], [1.45, 1.76, 4.47], [3.32, 7.1, 8.99], [0.12, 3.45, 9.49], [1.64, 4.57, 5.34], [6.2, 9.7, 0.23], [9.97, 8.48, 6.43], [1.76, 4.48, 7.69], [10.68, 0.71, 3.06], [6.94, 1.31, 5.2], [9.67, 1.21, 9.78], [8.48, 1.11, 7.45], [3.15, 3.48, 3.5], [6.13, 6.0, 5.15], [1.5, 10.38, 1.49], [3.15, 3.09, 6.47], [7.7, 10.52, 9.28], [1.41, 8.6, 3.08], [0.79, 4.09, 2.76], [9.84, 4.63, 5.18], [8.94, 0.32, 1.72], [8.17, 5.99, 3.42], [3.28, 1.4, 8.64], [3.4, 2.76, 10.86], [10.18, 10.27, 8.26], [10.58, 5.09, 0.68], [5.31, 10.48, 5.94], [5.37, 7.28, 0.9], [8.52, 7.87, 1.62], [7.45, 3.8, 4.48], [8.32, 10.4, 5.6], [10.53, 9.57, 2.2], [7.34, 8.06, 6.29], [1.28, 9.03, 7.32], [3.05, 1.06, 2.43], [5.64, 6.64, 7.67], [5.45, 8.86, 9.02], [7.68, 8.02, 10.07], [1.17, 7.05, 1.01]], "Si": [[2.97, 1.88, 3.81], [10.95, 2.07, 10.27], [8.51, 7.3, 0.13], [9.02, 0.2, 8.68], [10.94, 9.73, 6.89], [4.14, 4.05, 10.24], [9.72, 1.75, 2.02], [1.98, 4.55, 3.75], [4.56, 7.78, 8.15], [5.44, 0.99, 5.65], [3.1, 10.82, 1.52], [2.82, 1.37, 10.19], [5.14, 8.86, 1.09], [0.44, 4.76, 8.57], [6.81, 6.53, 6.51], [6.8, 5.2, 3.89], [6.76, 9.34, 9.83], [1.07, 7.08, 2.65], [7.1, 4.84, 10.26], [8.38, 0.89, 5.84], [8.6, 8.82, 5.64], [5.85, 5.73, 1.21], [9.06, 7.26, 3.06], [4.02, 2.5, 7.72], [0.2, 6.34, 11.02], [10.69, 3.88, 1.72], [9.02, 3.44, 4.4], [11.1, 1.04, 4.8]]}}, "density": {"method": "The volume that VASP's r²SCAN+rVV10 gave after the learned potential's quench.", "known_error": "It was 4% from the measured density (root mean square) in 45 oxide glasses and dense films.", "g_per_cm3": 2.24}, "thermal_conductivity": {"method": "Calculated by the harmonic theory of Allen and Feldman, in r²SCAN+rVV10 without spin, by our plane-wave PAW DFT code. That relaxed the cell's atoms again at its volume, to 0.003 eV/Å, and found its force constants by perturbation theory, at 500 eV and Γ. They were interpolated to 4×4×4 wavevectors, with the long-ranged forces of the Born charges. A mode's diffusivity sums its couplings to the others by the heat flux, and we gave that sum's delta function a Gaussian's standard deviation of 1.7 meV, which is four spacings of the lower half of the modes. The modes have Bose–Einstein statistics, and the structure is frozen at every temperature. Anharmonicity, the long free paths of sound waves, any electrons' heat and a film's interfaces are left out.", "known_error": "It usually reads low, and it failed its check on films. For about 55 bulk oxide glasses at room temperature, it gave a median 0.8 of the measured value, and 0.65 to 1.1 for eight in ten. About a quarter of those were measured as diffusivities, which we multiplied by our own heat capacities. For 19 oxide and nitride films the median was 0.8 too, but that range was 0.5 to 1.6, and it predicted the changes between one laboratory's films no better than assuming none. In–Zn and In–Ga–Zn oxides read 0.45 to 0.75, and no oxide of Hf or Zr could be checked. Other temperatures are nearly unchecked, and the cold values can be much lower still, as Si₃N₄'s was at 100 K.", "at_300_k_w_per_m_k": 0.872, "along_x_y_and_z_at_300_k_w_per_m_k": [0.862, 0.824, 0.932], "by_temperature_w_per_m_k": {"100 K": 0.413, "150 K": 0.585, "200 K": 0.711, "250 K": 0.803, "300 K": 0.872, "400 K": 0.968, "500 K": 1.03, "600 K": 1.07}}, "dielectric_response": {"method": "Perturbation theory in r²SCAN+rVV10 by our DFT code, on a shifted 2×2×2 mesh, with the ions' part from the harmonic modes at Γ. One soft mode can dominate that part in a cell.", "known_error": "These weren't themselves checked against measurements. In 356 oxide cells both constants were a median 2% above those of a method in VASP, whose static constant erred by about 25% against measured oxides. That one was 1.6 to 1.8 times too high for five of nine films with much La or Zr, and only 0.4 to 0.6 of the four highest measured constants, those of Nb₂O₅, SrTa₂O₆, LaLuO₃ and a bismuth borate.", "electronic_dielectric_constant": 2.41, "static_dielectric_constant": 4.33, "mean_born_charges_e": {"B": 2.04, "N": -1.87, "O": -1.66, "Si": 3.19}}, "run_times": ["r²SCAN+rVV10 relaxation, perturbation theory with a field and Allen–Feldman sums in our DFT code (98 atoms): 320 s on 16 vCPUs (AMD EPYC)."]}